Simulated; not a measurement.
{"formula": "RbLiSr2I6", "space_group": "R3", "property": "Bader charges", "method": {"name": "r²SCAN+rVV10, with Bader's analysis of the density", "program": "our DFT code", "known_error": "In our tests on over 100 crystals, our DFT code's and VASP's mean charges of an element differed by 0.01 e in the median, and by about 0.3 e at most, in perchlorates, where our DFT code's match a calculation with all the electrons."}, "notes": ["A Bader charge is not an oxidation state: in a salt it's usually smaller, and in an alloy it also counts how the atoms share the space.", "Our own script averages the atoms' charges, and gives any maximum of the density on a bond between two like atoms of a non-metal or metalloid to those atoms.", "The values leave out spin–orbit coupling.", "The remaining notes are on the crystal's structure and ground state.", "The gap of a halide in r²SCAN+rVV10 is typically 25 to 35% too narrow, by our tests.", "With spin–orbit coupling a gap in r²SCAN+rVV10 is usually too narrow, so it needn't be nearer the real one than the gap without."], "structure": {"cell": {"a": 8.25, "c": 22.251}, "sites": [["Rb", "3a", 0, 0, 0], ["Li", "3a", 0, 0, 0.4777], ["Sr", "3a", 0, 0, 0.2899], ["Sr", "3a", 0, 0, 0.8039], ["I", "9b", 0.0119, 0.3263, 0.5539], ["I", "9b", 0.0258, 0.6232, 0.0595]], "relaxed_in": "r²SCAN+rVV10", "starting_structure": "a calculated one from the Alexandria database"}, "values": {"mean_charges_e": {"Rb": 0.82, "Li": 0.92, "Sr": 1.55, "I": -0.81}, "mean_basin_volumes_Å3": {"Rb": 29.4, "Li": 4.6, "Sr": 20.8, "I": 58.3}}, "ground_state": {"method": "r²SCAN+rVV10", "program": "our DFT code", "energy_above_hull_meV_per_atom": 68, "magnetic_order": "none"}, "notes_on_the_results": {"notes": ["The basins leave out 3% of the cell, where the density is under 0.001 electrons per bohr³."]}, "run_times": {"this_property": ["Our DFT code, r²SCAN+rVV10 single point with Bader charges (10 atoms, 98 k-points): 35 s on 4 vCPUs (AMD EPYC)."]}}